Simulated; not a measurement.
{"formula": "Na2Al2SiS6", "space_group": "Cc", "property": "spin–orbit splittings at the band edges", "method": {"name": "r²SCAN with spin–orbit coupling", "program": "dft", "known_error": "In our tests on 11 semiconductors with no atom heavier than tellurium, r²SCAN's split-off energies were typically 5% under the measured ones (in Carrier and Wei, arXiv:cond-mat/0403409), while its gaps are usually too narrow, and its spin splittings have had only one test against measurement (Sakano et al., arXiv:1205.3005)."}, "notes": ["The bands, and so the gap, were made self-consistent with spin–orbit coupling, with no atom moved.", "Coordinates of k are in the reciprocal axes of the conventional cell.", "The remaining notes are on the crystal's structure and ground state.", "The gap in r²SCAN is typically 20 to 30% too narrow, by our tests."], "values": {"r²SCAN_gap_without_the_coupling_eV": 3.68, "r²SCAN_gap_with_the_coupling_eV": 3.68, "valence_top_at": "near k = (0.5, 0, 0.08)", "conduction_bottom_at": "Γ", "valence_spin_splitting_meV": 1, "conduction_spin_splitting_meV": 0, "conduction_spin_splitting_coefficient_α_eV_Å": "under 0.05"}, "structure": {"cell": {"a": 11.3, "b": 7.994, "c": 11.666, "beta": 106.29}, "sites": [["Na", "4a", 0, 0.0573, 0], ["Na", "4a", 0.2185, 0.2698, 0.6831], ["Al", "4a", 0.0487, 0.4293, 0.3122], ["Al", "4a", 0.3712, 0.047, 0.0135], ["Si", "4a", 0.3067, 0.2163, 0.26], ["S", "4a", 0.0029, 0.2913, 0.8121], ["S", "4a", 0.0219, 0.299, 0.4736], ["S", "4a", 0.2294, 0.0193, 0.3363], ["S", "4a", 0.2377, 0.216, 0.0726], ["S", "4a", 0.2562, 0.447, 0.3282], ["S", "4a", 0.4354, 0.175, 0.6353]], "relaxed_in": "r²SCAN", "starting_structure": "a guess, made by putting other elements into another crystal's structure, and relaxing or resizing it with learned potentials"}, "ground_state": {"method": "r²SCAN", "program": "dft", "energy_above_hull_meV_per_atom": 0, "magnetic_order": "none"}, "notes_on_the_results": {"notes": ["Without the coupling, neither edge is a threefold level that lies clear of the other bands, so no split-off energy is given.", "Spins at the valence edge: the band's two branches lie within 1 meV of each other. The edge is a valley away from the k-points at which time reversal makes them meet, so it has no linear coefficient.", "Spins at the conduction edge: the band's two branches lie within 1 meV of each other. Near Γ they have no splitting that is linear in k, or one with a coefficient under 0.05 eV Å."]}, "run_times": {"this_property": ["r²SCAN+SOC single point with band energies (22 atoms, 24 k-points, with a search for the band edges over many further k-points): 1.9 min on 16 vCPUs (Intel Xeon)."]}}